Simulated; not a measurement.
{"fragment": "SiClF", "formula": "SiClF", "face": "MnP-type RhSi(011)", "about": "Part of a network of reactions for the thermal atomic layer deposition of RhSi on itself. The slab was cut from the crystal at rev-vdW-DF2's lattice (a = 5.570, b = 3.107, c = 6.393 Å), and is 7.0 Å thick, with its lowest 50% of atoms held and Si outermost. In rev-vdW-DF2 it had the lowest surface energy of 38 endings of 9 low-index faces that aren't polar, each in its smallest cell, at chemical potentials midway between those of the film's equilibria with its two neighbouring solids. In rev-vdW-DF2's tests of this slab with Cl, CO and an adatom, a finer k-mesh than the energies' moved an energy of adsorption by up to 0.02 eV (1.2%), and more held layers by 0.05 eV (3.8%), where the percentages are of those energies' mean size. The film is taken to be this form of the crystal, though it may grow in another, or be amorphous.", "method": "Plane-wave PAW DFT. rev-vdW-DF2 made the structures and vibrations, from starts that learned potentials proposed, and r²SCAN+rVV10, optB88-vdW and RPBE are single points on those structures. optB88-vdW is close kin to rev-vdW-DF2, so their agreement shows little, and RPBE has no dispersion, so it binds large fragments too weakly. A star marks what is adsorbed. Each fragment is alone in its cell on a clean face, where a film that grows is crowded and rough. Energies are electronic, with no zero-point energy unless they say so. The slab is Rh48Si48, with its lowest 48 atoms held, in a cell of 1.58 nm² by 22.5 Å, with a dipole correction. Its k-mesh is 2×2 shifted for structures and 2×2 shifted for energies, which are extrapolated from a Gaussian smearing of 0.2 eV. Each energy had a search for lower electronic states. rev-vdW-DF2's also tested for a magnet, and the other methods have spin only where it found one. Free molecules and solids were relaxed in rev-vdW-DF2 too, in cells and meshes of their own, and each method has one cutoff for them and the slab. Atoms count as bonded within 1.22 times the sum of their covalent radii plus 0.1 Å, and hollows of different stacking aren't told apart. Wavenumbers are with the slab held still, so by the reduced mass the stretch of a bond to one of its atoms is too low, by up to about half where that atom is much the lighter.", "search": "The learned potential PET-MAD relaxed 48 starts, which were made by docking it at random sites. It then tried 32 changes to the lowest. Another learned potential relaxed 48 more starts. DFT relaxed 4 of the proposed structures.", "known_errors": ["Against 9 binding energies of H, O and small molecules on Ru, Rh and Ir, derived from measurements, the mean absolute error was 0.33 eV (29% of the mean size) in rev-vdW-DF2, 0.49 (43%) in r²SCAN+rVV10, 0.33 (29%) in optB88-vdW and 0.29 (25%) in RPBE. In rev-vdW-DF2, all of them were too strong. RPBE's error is mostly that of NH₃ and two alkanes, which it binds too weakly or not at all. In rev-vdW-DF2, 7 differences between them of over 0.2 eV (0.61 on average) were 25% off, and 100% had the right sign. So rev-vdW-DF2 missed our pass mark (0.2 eV and 25%, with differences under 50% off and 85% right in sign). Trends between faces are barely tested. No measured case had a halogen, a precursor or a large ligand, or was on Mo or a compound.", "A random 75 early fragments were searched again, about three times as hard and from another seed. In rev-vdW-DF2 that found a state over 0.1 eV lower (3% of a mean formation energy) in 6 of them, by at most 0.8 eV. The larger ones among them had had about 50 to 65 starts on PET-MAD, where later ones have 112."], "first_starts_that_became_something_else_on_PET-MAD": {"Cl* + F* + Si*": 3, "SiF* + Cl*": 2, "SiCl* + F*": 1}, "formation_energy_eV": {"reaction": "HF(g) + SiH4(g) + HCl(g) → SiClF* + 3 H2(g)", "rev-vdW-DF2": -3.23, "r²SCAN+rVV10": -3.4, "optB88-vdW": -3.26, "RPBE": -2.4, "range": "1.00 eV, 33% of their mean size (0.17 eV without RPBE)", "signs": "agree"}, "in_rev-vdW-DF2": {"bonded": "Si to 2 Rh", "bonds_to_the_slab_Å": {"Si2–Rh(s)": [2.33, 2.34]}, "own_bonds_Å": {"F1–Si2": 1.61, "Si2–Cl3": 2.09}, "bader_charge_e": 0.35, "bader_charges_e": {"F1": -0.86, "Si2": 1.94, "Cl3": -0.73}, "work_function_eV": {"clean": 4.84, "with_it": 5.02}, "d_band_centre_of_the_bonded_atoms_when_clean_eV": -2.06, "largest_move_of_a_slab_atom_Å": 0.17, "wavenumbers_cm-1": "39 56 109 132 194 262 295 506 821", "poses_and_their_eV_above_it_on_the_structures_mesh": [["Si to 2 Rh", 0.0], ["Si to 2 Rh and 2 Si; Cl to 1 Si", 0.4]], "structure_Å": "F1 0.00 0.00 2.31; Si2 -0.55 -1.16 1.33; Cl3 -1.01 -2.67 2.70; Rh(s) 0.61 -1.64 -0.63; Rh(s) -2.00 -0.65 -0.43"}, "run_times": ["a search for a fragment's poses with the learned potential PET-MAD (99 atoms): 177 s on 16 vCPUs (AMD EPYC).", "relaxations with a learned potential, and not DFT (99 atoms): 7 s on one shared H100.", "rev-vdW-DF2 relaxation of a slab, 5 runs (96 to 99 atoms): 34 to 299 s each on 16 vCPUs (AMD EPYC, Intel Xeon).", "rev-vdW-DF2 single point on a slab, with a search for lower electronic states, 3 runs (96 to 99 atoms): 20 to 224 s each on 16 vCPUs (AMD EPYC).", "r²SCAN+rVV10 single point on a slab, with a search for lower electronic states, 2 runs (96 to 99 atoms): 98 to 343 s each on 16 vCPUs (AMD EPYC, Intel Xeon).", "optB88-vdW single point on a slab, with a search for lower electronic states, 2 runs (96 to 99 atoms): 34 to 107 s each on 16 vCPUs (AMD EPYC, Intel Xeon).", "RPBE single point on a slab, with a search for lower electronic states, 2 runs (96 to 99 atoms): 19 to 50 s each on 16 vCPUs (AMD EPYC).", "rev-vdW-DF2 force constants of an adsorbate by finite differences in the DFT code (99 atoms): 410 s on 16 vCPUs (AMD EPYC)."]}